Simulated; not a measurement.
{"formula": "Ca3Cu2In9", "space_group": "Immm", "property": "Bader charges", "method": {"name": "r²SCAN, with Bader's analysis of the density", "program": "our DFT code", "known_error": "In our tests on over 100 crystals, our DFT code's and VASP's mean charges of an element differed by 0.01 e in the median, and by about 0.3 e at most, in perchlorates, where our DFT code's match a calculation with all the electrons."}, "notes": ["Sites are numbered by element in the order of the structure's list, and are given only where an element's atoms differ by 0.05 e or more.", "A Bader charge is not an oxidation state: in a salt it's usually smaller, and in an alloy it also counts how the atoms share the space.", "Our own script averages the atoms' charges, and gives any maximum of the density on a bond between two like atoms of a non-metal or metalloid to those atoms.", "Electrons between the atoms, as in an electride, count as an atom's unless the density has a maximum there."], "values": {"mean_charges_e": {"Ca": 1.36, "Cu": -0.37, "In": -0.37}, "charges_of_unlike_sites_e": {"In1": -0.33, "In2": -0.27, "In3": -0.49}, "mean_basin_volumes_Å3": {"Ca": 15.5, "Cu": 18.9, "In": 27.9}}, "structure": {"cell": {"a": 4.604, "b": 10.969, "c": 13.276}, "sites": [["Ca", "2a", 0, 0, 0], ["Ca", "4i", 0, 0, 0.3097], ["Cu", "4h", 0, 0.1961, 0.5], ["In", "2d", 0.5, 0, 0.5], ["In", "8l", 0, 0.2871, 0.1333], ["In", "8l", 0, 0.3689, 0.35]], "relaxed_in": "r²SCAN", "starting_structure": "a calculated one from the Alexandria database"}, "ground_state": {"method": "r²SCAN", "program": "our DFT code", "energy_above_hull_meV_per_atom": 71, "magnetic_order": "none"}, "run_times": {"this_property": ["Our DFT code, r²SCAN single point with Bader charges (14 atoms, 288 k-points): 19 s on 16 vCPUs (Intel Xeon)."]}}